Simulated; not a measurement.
{"series": "The resistance of grain boundaries in IrAl (CsCl type): symmetric tilt about [001]", "what_changes": "the tilt angle, which is 0° on (100). A member keeps its usual name, which may be another description of the same boundary.", "about": "These values are gathered from the members' own records, and the series may have further members that aren't given here. A pair of members is compared in the methods that have both. The methods disagree on it if two put it in opposite orders, each by more than any stated margin, and it's otherwise too close to tell if one is within that margin. Signs are counted likewise. A percentage is null where the mean size is within the margin. Agreement between methods doesn't show that they're right.", "quantities": [{"quantity": "the specific resistance at 300 K, in fΩ m²", "methods_and_checks": ["Landauer transmission from plane-wave DFT, in r²SCAN, PBEsol, LAK (the meta-GGA of Lebeda, Aschebrock and Kümmel) and PBEsol+SOC (with spin–orbit coupling), across one flat, ordered boundary that r²SCAN relaxed from potentials' proposals. The resistance leaves out the perfect crystals' ballistic one. We found no usable measurement of the resistance of a boundary or fault in such a compound. On elemental metals' clean boundaries this method missed its lab check, as in earlier studies, since real polycrystals resisted up to several times as much."], "members": [{"member": "Σ37 (610)[001] symmetric tilt boundary, at 18.9°", "note": "In the transmission's longer slab r²SCAN leaves a force of 0.17 eV/Å on a relaxed atom.", "r²SCAN": 4.92, "PBEsol": 4.49, "LAK": 5.95, "PBEsol+SOC": 4.7}, {"member": "Σ13 (510)[001] symmetric tilt boundary, at 22.6°", "note": "An atom moved by 0.2 Å in the last relaxation, so this form differs from the bicrystal's. In the transmission's longer slab r²SCAN leaves a force of 0.20 eV/Å on a relaxed atom.", "r²SCAN": 6.98, "PBEsol": 6.22, "LAK": 8.6, "PBEsol+SOC": 6.76}, {"member": "Σ5 (310)[001] symmetric tilt boundary, at 36.9°", "note": "In the transmission's longer slab r²SCAN leaves a force of 0.18 eV/Å on a relaxed atom.", "r²SCAN": 5.28, "PBEsol": 4.9, "LAK": 6.54, "PBEsol+SOC": 5.13}, {"member": "Σ29 (520)[001] symmetric tilt boundary, at 43.6°", "note": "In the transmission's longer slab r²SCAN leaves a force of 0.25 eV/Å on a relaxed atom.", "r²SCAN": 10.4, "PBEsol": 8.85, "LAK": 13.7, "PBEsol+SOC": 9.86}, {"member": "Σ5 (210)[001] symmetric tilt boundary, at 53.1°", "note": "In the transmission's longer slab r²SCAN leaves a force of 0.27 eV/Å on a relaxed atom.", "r²SCAN": 10.2, "PBEsol": 8.42, "LAK": 13.9, "PBEsol+SOC": 9.19}, {"member": "Σ17 (530)[001] symmetric tilt boundary, at 61.9°", "note": "In the transmission's longer slab r²SCAN leaves a force of 0.16 eV/Å on a relaxed atom.", "r²SCAN": 9.35, "PBEsol": 8.17, "LAK": 11.8, "PBEsol+SOC": 9.64}, {"member": "Σ13 (320)[001] symmetric tilt boundary, at 67.4°", "note": "In PBEsol, LAK and PBEsol+SOC: a crystal's potential in the slab strays from its bulk's by over 0.15 eV somewhere, so the slab may be too short. In the transmission's longer slab r²SCAN leaves a force of 0.18 eV/Å on a relaxed atom.", "r²SCAN": 7.47, "PBEsol": 6.64, "LAK": 9.12, "PBEsol+SOC": 7.48}, {"member": "Σ25 (430)[001] symmetric tilt boundary, at 73.7°", "note": "Few or none of the search's random starts led straight to this form, so a lower one may well exist. In r²SCAN, PBEsol, LAK and PBEsol+SOC: a crystal's potential in the slab strays from its bulk's by over 0.15 eV somewhere, so the slab may be too short. In the transmission's longer slab r²SCAN leaves a force of 0.18 eV/Å on a relaxed atom.", "r²SCAN": 4.95, "PBEsol": 4.24, "LAK": 6.45, "PBEsol+SOC": 5.1}, {"member": "Σ41 (540)[001] symmetric tilt boundary, at 77.3°", "note": "Few or none of the search's random starts led straight to this form, so a lower one may well exist. An atom moved by 0.3 Å in the last relaxation, so this form differs from the bicrystal's. In r²SCAN, PBEsol, LAK and PBEsol+SOC: a crystal's potential in the slab strays from its bulk's by over 0.15 eV somewhere, so the slab may be too short. In the transmission's longer slab r²SCAN leaves a force of 0.15 eV/Å on a relaxed atom.", "r²SCAN": 4.41, "PBEsol": 4.07, "LAK": 5.34, "PBEsol+SOC": 4.83}], "agreement": {"margin": 0.02, "all methods": {"on_each_member's_sign": {"agree": 9, "disagree": 0}, "on_each_pair's_order": {"agree": 32, "disagree": 4}}, "PBEsol against r²SCAN": {"on_each_member's_sign": {"agree": 9, "disagree": 0}, "on_each_pair's_order": {"agree": 35, "disagree": 1}, "mean_difference": -0.884, "mean_absolute_difference_as_percent_of_the_mean_size": 12.4, "mean_absolute_difference_in_changes_between_members_as_percent_of_their_mean_size": 21.4}, "LAK against r²SCAN": {"on_each_member's_sign": {"agree": 9, "disagree": 0}, "on_each_pair's_order": {"agree": 35, "disagree": 1}, "mean_difference": 1.94, "mean_absolute_difference_as_percent_of_the_mean_size": 27.3, "mean_absolute_difference_in_changes_between_members_as_percent_of_their_mean_size": 40.2}, "PBEsol+SOC against r²SCAN": {"on_each_member's_sign": {"agree": 9, "disagree": 0}, "on_each_pair's_order": {"agree": 34, "disagree": 2}, "mean_difference": -0.141, "mean_absolute_difference_as_percent_of_the_mean_size": 4.7, "mean_absolute_difference_in_changes_between_members_as_percent_of_their_mean_size": 18.1}}}]}